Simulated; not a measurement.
{"formula": "MgTi2O5", "space_group": "Cmc2_1", "property": "Seebeck coefficient against doping and temperature", "of": {"carriers": "holes"}, "method": {"name": "Boltzmann equation at a constant relaxation time, on r²SCAN's bands with spin–orbit coupling", "program": "The DFT code and BoltzTraP2 26.3.1", "known_error": "In our only tests with gaps over 1 eV in r²SCAN, on three oxides and TiCoSb, whose gaps reach 2.2 eV, it fell short of all 14 measured coefficients, typically by a third. Our checks add no k-points between the lines that a note describes, so a value can occasionally be off by several times what they show, above all where many bands cross near an edge, as in a supercell."}, "notes": ["Each mass is that of one parabolic band with as many holes and the same conductivity or Seebeck coefficient.", "The values without an axis are for grains of all orientations side by side.", "While one sign of carrier conducts, the coefficient depends on how the relaxation time changes with energy, and not on its length. The second set of values has scattering in proportion to the density of states, which in doped crystals missed measurements by more, nearly always falling short, and sometimes had the wrong sign.", "Doping only moves the Fermi level in the static crystal's bands, which is crude at 10²¹ per cm³. Phonon drag and polarons are left out, and whether the crystal can be so doped or so heated isn't calculated.", "The remaining notes are on the crystal's structure and ground state.", "In a wide-gap oxide of Ti, V, Nb, Ta, Mo or W, the gap in r²SCAN is typically 0 to 15% below the measured edge of absorption, by our tests."], "caution": "Some of these results are doubtful; see the notes after them.", "structure": {"cell": {"a": 3.742, "b": 9.848, "c": 9.85}, "sites": [["Mg", "4a", 0, 0.1438, 0], ["Ti", "4a", 0, 0.1348, 0.3787], ["Ti", "4a", 0, 0.1852, 0.6824], ["O", "4a", 0, 0.043, 0.8141], ["O", "4a", 0, 0.0482, 0.5527], ["O", "4a", 0, 0.2539, 0.1974], ["O", "4a", 0, 0.2935, 0.5129], ["O", "4a", 0, 0.3186, 0.8549]], "relaxed_in": "r²SCAN", "starting_structure": "a calculated one from the Materials Project"}, "values": {"net_doping_per_cm3": [1e+18, 1e+19, 1e+20, 1e+21], "seebeck_coefficient_microvolt_per_K": {"300 K": [700, 502, 306, 130], "600 K": [794, 596, 398, 209], "900 K": [848, 649, 451, 257]}, "seebeck_coefficient_with_scattering_by_density_of_states_microvolt_per_K": {"300 K": [638, 440, 247, 82], "600 K": [731, 532, 335, 147], "900 K": [786, 588, 390, 197]}, "seebeck_coefficient_by_axis_microvolt_per_K": {"a": {"300 K": [695, 497, 302, 128], "600 K": [804, 606, 409, 223], "900 K": [874, 675, 478, 286]}, "b": {"300 K": [697, 499, 304, 130], "600 K": [798, 600, 403, 215], "900 K": [853, 655, 457, 263]}, "c": {"300 K": [703, 505, 309, 131], "600 K": [789, 591, 393, 202], "900 K": [837, 639, 440, 245]}}, "conductivity_over_relaxation_time_1e18_per_ohm_m_s": {"300 K": [0.01, 0.1, 1.0, 9.3], "600 K": [0.0082, 0.081, 0.81, 7.5], "900 K": [0.0064, 0.064, 0.63, 6.0]}, "conductivity_over_relaxation_time_by_axis_1e18_per_ohm_m_s": {"a": {"300 K": [0.0045, 0.045, 0.45, 3.9], "600 K": [0.0035, 0.035, 0.35, 3.3], "900 K": [0.003, 0.03, 0.3, 2.9]}, "b": {"300 K": [0.0093, 0.093, 0.92, 8.1], "600 K": [0.0073, 0.073, 0.72, 6.7], "900 K": [0.0058, 0.058, 0.58, 5.5]}, "c": {"300 K": [0.018, 0.18, 1.7, 16], "600 K": [0.014, 0.14, 1.4, 13], "900 K": [0.01, 0.1, 1.0, 9.6]}}, "fermi_level_below_the_valence_band_top_eV": {"300 K": [-0.14, -0.08, -0.02, 0.06], "600 K": [-0.35, -0.23, -0.11, 0.02], "900 K": [-0.59, -0.41, -0.23, -0.05]}, "conductivity_mass_in_electron_masses": {"300 K": [2.7, 2.7, 2.7, 3.0], "600 K": [3.5, 3.5, 3.5, 3.7], "900 K": [4.4, 4.4, 4.4, 4.7]}, "seebeck_mass_in_electron_masses": {"300 K": [4.9, 5.0, 5.0, 5.0], "600 K": [5.1, 5.1, 5.1, 5.2], "900 K": [5.2, 5.2, 5.2, 5.2]}, "highest_power_factor_over_relaxation_time_1e10_W_per_m_K2_s": {"300 K": 16, "600 K": 33, "900 K": 40}, "doping_at_that_power_factor_per_cm3": {"300 K": 7e+20, "600 K": 1e+21, "900 K": 1e+21}, "seebeck_coefficient_at_that_power_factor_microvolt_per_K": {"300 K": 151, "600 K": 209, "900 K": 257}, "gap_of_these_bands_eV": 3.25}, "ground_state": {"method": "r²SCAN", "program": "dft", "energy_above_hull_meV_per_atom": 23, "magnetic_order": "none"}, "notes_on_the_results": {"notes": ["The bands have a gap of 3.25 eV, against a gap of 3.25 eV without spin–orbit coupling.", "Within 0.3 eV of their top, the valence bands have maxima at a point near k = (0.23, 0.01, 0) (2 valleys), at Γ (one valley, 0.13 eV lower), at the zone-boundary point k = (0.5, 0.5, 0) (2 valleys, 0.15 eV lower), at the zone-boundary point k = (0, 0, 0.5) (one valley, in one spin–orbit branch, 0.17 eV lower) and further off at other points. Here k is in the reciprocal axes of the conventional cell. Valleys with a barrier of under 15 meV between them count as one. Where the coupling parts the spins, a valley that is named for a point may lie beside it. Where two bands cross, the interpolation can make the crossing look like a valley.", "The sums count the calculated bands' states within 1.2 eV of the band edges, with BoltzTraP2's limit on the Fermi function's argument (fd._FD_XMAX) set to 60. For the second set, our script finds the mean squared velocity at each energy in bins of 0.005 meV, on up to eight randomly shifted k-meshes.", "BoltzTraP2 interpolated the bands from 497 k-points that symmetry leaves distinct, and misses further points near the edges by about 1 meV. The crystal's lattice planes lie up to 9.9 Å apart, so each k-point near a band edge was put on a line of 12 across the zone, at right angles to those planes. As a check, the sums were repeated with lines of half as many, and with a Fourier series that is smoother from one line to the next, each time with other random shifts. That changes the given tables of Seebeck coefficients and conductivities by 2% or less, with a coefficient's size taken as at least 86 μV/K and at most 500.", "The highest power factor is sought among the dopings of 10¹⁷ to 10²¹ per cm³ that give the coefficient the carriers' own sign, and leave the Fermi level within 0.5 eV of the gap. At 600 and 900 K it is still rising at one of those limits.", "The remaining notes are on the crystal's structure and ground state.", "The crystal lies 23 meV per atom above another structure of this formula, one from the Materials Project in space group Cmcm."]}, "run_times": {"this_property": ["r²SCAN+SOC single point with band energies, 2 runs (16 atoms, 48 k-points): 22 s (bands at 56 k-points) and 49 s (bands at 158 k-points) on 16 vCPUs (AMD EPYC).", "r²SCAN+SOC single point with band energies, 2 runs (16 atoms, 48 k-points): 79 s (bands at 163 k-points) and 88 s (bands at 162 k-points) on 16 vCPUs (Intel Xeon).", "BoltzTraP2, band interpolation and Boltzmann transport, 3 runs (16 atoms, 38 bands): from 36 s (256 irreducible k-points) to 50 s (497 irreducible k-points) on 4 vCPUs (AMD EPYC), summing to 2.2 min.", "BoltzTraP2, band interpolation and search for valleys (16 atoms, 38 bands, 178 irreducible k-points): 3 s on 4 vCPUs (AMD EPYC).", "Together these used 73 vCPU-minutes."]}}